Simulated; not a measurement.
{"formula": "SrIn2N2", "space_group": "P6_3/mmc", "property": "electronic permittivity and Born charges", "method": {"name": "HSE06 perturbation theory, with the ions held, on the structure from r²SCAN", "program": "dft", "known_error": "In our tests of HSE06 on 19 crystals without moments, the electronic permittivity was typically 2% from the measured one, and at worst 35% too low."}, "notes": ["The indices and the reflectance, at normal incidence, hold well below the gap and above the vibrations, and the polarisability is by Clausius and Mossotti's relation. A single permittivity is a mean over directions, and the single index and the reflectance follow from the mean electronic permittivity. The principal indices are listed lowest first, and the birefringence is their spread.", "Tensors have x along a and y in the plane of a and b, and a Born tensor is that of the atom at its site's listed position, with a row for each direction of the field.", "The structure's stability wasn't tested in HSE06."], "caution": "Some of these results are doubtful; see the notes after them.", "values": {"electronic_permittivity": 7.79, "refractive_index": 2.79, "principal_refractive_indices": [2.747, 2.747, 2.875], "birefringence": 0.128, "reflectance_below_the_gap": 0.223, "electronic_polarisability_Å3_per_formula_unit": 14.6, "electronic_permittivity_tensor": [[7.55, 0, 0], [0, 7.55, 0], [0, 0, 8.27]], "born_charges_e": [{"site": "Sr", "mean": 2.75, "tensor": [[2.2, 0, 0], [0, 2.2, 0], [0, 0, 3.86]]}, {"site": "In", "mean": 2.14, "tensor": [[2.37, 0, 0], [0, 2.37, 0], [0, 0, 1.67]]}, {"site": "N", "mean": -3.52, "tensor": [[-3.47, 0, 0], [0, -3.47, 0], [0, 0, -3.6]]}]}, "structure": {"cell": {"a": 3.51, "c": 16.485}, "sites": [["Sr", "2a", 0, 0, 0], ["In", "4f", "1/3", "2/3", 0.1652], ["N", "4f", "1/3", "2/3", 0.6019]], "relaxed_in": "r²SCAN", "starting_structure": "a guess, made by putting other elements into another crystal's structure, and relaxing or resizing it with learned potentials"}, "ground_state": {"method": "r²SCAN", "program": "dft", "energy_above_hull_meV_per_atom": 0, "magnetic_order": "none"}, "notes_on_the_results": {"notes": ["Where the gap without exact exchange is narrow or closed, as it is here, HSE06's electronic permittivity can be far off.", "The remaining notes are on the crystal's structure and ground state.", "At its size, the gap in r²SCAN is typically 20 to 40% too narrow, by our tests, and can be under half the real one."]}, "run_times": {"this_property": ["HSE06 single point (10 atoms, 72 k-points): 8 s on 16 vCPUs (AMD EPYC).", "HSE06 DFPT permittivity and Born charges with their ground state (10 atoms, 72 k-points, 784-point k-mesh for the field's response in a reduced basis, 21,160-point k-mesh for the sum of the electric susceptibility, 16-point k-mesh for the exact exchange in that response): 20 min on 32 vCPUs (Intel Xeon).", "Together these used 10 vCPU-hours."]}}